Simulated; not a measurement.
{"formula": "WS2", "space_group": "R3m", "property": "vacancy", "of": {"defect": "W vacancy", "charge": 0}, "method": {"name": "r²SCAN+rVV10 supercell, relaxed in a fixed cell", "program": "dft", "known_error": "In 25 pure metals the vacancy's energy was 0.3 eV from the measured one on average and up to 1.1 eV off, and five vacancies other than O's in compounds with a gap were 0.2 to 1.1 eV too low; no alloy or metallic compound was checked, and of magnetic compounds only two oxides, whose O vacancies were 0.3 and 0.9 eV too high."}, "notes": ["It is in a supercell of 75 atoms that repeats every 11.1 Å.", "In the compound the chemical potential of W is at most its element's, and wherever it is lower, the vacancy costs less by as much.", "A hybrid might put the form with bonded anions lowest, since a functional without exact exchange favours holes that are spread out. HSE with 34.5% exact exchange and spin–orbit coupling puts the Te–Te pair of CdTe's Cd vacancy 0.52 eV under the tetrahedral form (Kavanagh et al., arXiv:2103.00984).", "Only the neutral defect was calculated, though in a crystal with a gap a charged one may cost less.", "The values leave out spin–orbit coupling.", "The remaining notes are on the crystal's structure and ground state.", "The gap in r²SCAN+rVV10 is typically 20 to 30% too narrow, by our tests.", "With spin–orbit coupling a gap in r²SCAN+rVV10 is usually too narrow, so it needn't be nearer the real one than the gap without."], "values": {"formation_energy_with_its_atom_put_in_its_element_eV": 6.79, "the_same_with_no_atom_moved_eV": 7.09, "element_as": "bcc W (space group Im-3m)", "change_of_net_moment_muB": 0.0}, "structure": {"cell": {"a": 3.172, "c": 18.714}, "sites": [["W", "3a", 0, 0, 0], ["S", "3a", 0, 0, 0.2499], ["S", "3a", 0, 0, 0.4168]], "relaxed_in": "r²SCAN+rVV10", "starting_structure": "a measured one from the Crystallography Open Database"}, "ground_state": {"method": "r²SCAN+rVV10", "program": "dft", "energy_above_hull_meV_per_atom": 0, "magnetic_order": "none"}, "notes_on_the_results": {"notes": ["Relaxing moves the nearest atoms: 6 S by 0.04 Å outwards.", "The crystal's gap in r²SCAN+rVV10 is 1.16 eV, and the vacancy leaves 2.0 empty states in it, about 0.6 eV above the valence band, and 4.0 empty states about 0.1 eV above the valence band.", "A learned potential (PET-OMat) gave DFT its first guess, and found no other low minimum by pushing the atoms around this vacancy. Six further starting structures for DFT had a new bond or two between the vacancy's anions. Those gave no clearly lower form. Also relaxed: the same site from a starting structure with bonded anions, 0.50 eV higher (its largest move is S's 1.68 Å and its shortest new contact is S–S at 2.05 Å)."]}, "run_times": {"this_property": ["The learned potential PET-OMat, relaxations of a supercell with a vacancy (74 atoms, 1 defect position): 26 s on 16 vCPUs (Intel Xeon).", "r²SCAN+rVV10 relaxation in a fixed cell, 8 runs (4 k-points): from 20 s (74 atoms, 6 steps) to 51 s (74 atoms, 14 steps) on 16 vCPUs (AMD EPYC), summing to 4.9 min.", "r²SCAN+rVV10 single point, 15 runs (74 atoms): from 14 s to 33 s (both of those: 4 k-points, spin-polarised) on 16 vCPUs (AMD EPYC), summing to 6.4 min.", "r²SCAN+rVV10 single point, 3 runs: from 4 s (3 atoms, 100 k-points) to 32 s (74 atoms, 4 k-points) on 4 vCPUs (AMD EPYC), summing to 42 s.", "Together these used 3.2 vCPU-hours.", "Its runs, timed or not, include those on the perfect crystal, but not any shared ones behind its element's energy."]}}